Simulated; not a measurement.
{"step": "Al(CH3CH(CH2)CH3)Cl2* → AlCl2* + CH3CH(CH2)CH3*", "abbreviations": {"CH3CH(CH2)CH3": "isobutyl, C4H9"}, "face": "Ni₂Al₃(10-11)", "about": "Part of a network of reactions for the thermal atomic layer deposition of Ni2Al3 on itself. The slab was cut from the crystal at rev-vdW-DF2's lattice (a = 4.023, c = 4.895 Å), and is 8.5 Å thick, with its lowest 56% of atoms held and Al outermost. In rev-vdW-DF2 it had the lowest surface energy of 27 endings of 9 low-index faces that aren't polar, each in its smallest cell, at chemical potentials midway between those of the film's equilibria with its two neighbouring solids. In rev-vdW-DF2's tests of this slab with Cl, CO and an adatom, a finer k-mesh than the energies' moved an energy of adsorption by up to 0.01 eV (0.9%), a wider cell (where the site was the same) by 0.01 eV (0.9%), and more held layers by 0.04 eV (2.9%), where the percentages are of those energies' mean size.", "method": "Plane-wave PAW DFT in our DFT code. rev-vdW-DF2 made the structures and vibrations, from starts that learned potentials proposed, and r²SCAN+rVV10, optB88-vdW and RPBE are single points on those structures. optB88-vdW is close kin to rev-vdW-DF2, so their agreement shows little, and RPBE has no dispersion, so it binds large fragments too weakly. A star marks what is adsorbed. Each fragment is alone in its cell on a clean face, where a film that grows is crowded and rough. Energies are electronic, with no zero-point energy unless they say so. The slab is Al60Ni30, with its lowest 50 atoms held, in a cell of 1.21 nm² by 27.5 Å, with a dipole correction. Its k-mesh is 2×2 shifted for structures and 3×3 for energies, which are extrapolated from a Gaussian smearing of 0.2 eV. Each energy had a search for lower electronic states. rev-vdW-DF2's also tested for a magnet, and the other methods have spin only where it found one. Wavenumbers are with the slab held still, so by the reduced mass the stretch of a bond to one of its atoms is too low, by up to about half where that atom is much the lighter. Reactants and products are each at their lowest found, and apart, from runs that aren't among those timed here. Free molecules and solids were relaxed in rev-vdW-DF2 too, in cells and meshes of their own, and each method has one cutoff for them and the slab. Atoms count as bonded within 1.22 times the sum of their covalent radii plus 0.1 Å, and hollows of different stacking aren't told apart.", "search": "The learned potential PET-MAD began 18 scans and 40 guesses with the bonds half made, and refined the lowest, which it also tried at 24 other places. Another learned potential climbed from 32 copies of the lowest tops. DFT tried 1 of the lowest paths, and a lower one may exist. Moves between sites and conformers are taken to be faster than the step. One calculator jumped between all these structures, which is the likely cause of any warning on its trajectory's energy.", "known_errors": ["Against 15 barriers of small molecules on Ru, Rh, Ir and NiAl, derived from measurements (three are those of functionals that match molecular beams, one of them RPBE), the mean absolute error was 0.41 eV (46% of the mean size) in rev-vdW-DF2, 0.50 (55%) in r²SCAN+rVV10, 0.35 (39%) in optB88-vdW and 0.16 (18%) in RPBE. On average rev-vdW-DF2 put the 7 from the gas 0.56 eV (77%) too low, the 5 splittings on the surface 0.29 eV (31%) too low and the 3 recombinations 0.28 eV (22%) too high. In rev-vdW-DF2, 29 differences between them of over 0.2 eV (0.87 on average) were 58% off, and 86% had the right sign. So rev-vdW-DF2 missed our pass mark (0.2 eV and 25%, with differences under 50% off and 85% right in sign). RPBE met it. Trends between faces are barely tested. No measured case had a halogen, a precursor or a large ligand, or was on Mo or a silicide.", "In all 26 whole reactions that were checked against tabulated enthalpies (of metal halides, carbonyls and RuO₄), all four methods put the way from the gaseous precursor to the film too far uphill, by a mean 1.6 to 1.9 eV a molecule (47% to 57% of the mean size). Their spread doesn't show this error, and how it's shared among the steps is unknown.", "A random 162 steps were searched again on PET-MAD alone, about three times as hard and from another seed. In rev-vdW-DF2 its top was over 0.1 eV lower (about 14% of a typical barrier) in 24, and that much higher in 11. Only 10 of the lower ones were converged saddles that lead to the products, and those were at most 0.5 eV lower.", "As a test of the program alone, VASP made r²SCAN+rVV10 single points on the same structures for 1099 steps of smaller fragments without spin. Its barriers differed from our DFT code's by a mean 0.004 eV (0.6% of their mean size), and by at most 0.03."], "outcome": "The top is a saddle that was converged on DFT's forces, with a negative curvature along its mode. DFT relaxations from its two sides gave the structures before and after it. Those could stop at 0.05 eV/Å, so either may be a shelf and no true minimum.", "top_above_the_reactants_eV": {"r²SCAN+rVV10": 1.0, "optB88-vdW": 1.1, "RPBE": 1.19}, "top_above_the_free_molecule_eV": {"r²SCAN+rVV10": -1.6, "optB88-vdW": -1.53, "RPBE": -0.29, "signs": "agree"}, "reaction_energy_eV": {"rev-vdW-DF2": 0.27, "r²SCAN+rVV10": 0.36, "optB88-vdW": 0.29, "RPBE": 0.19, "range": "0.17 eV, 61% of their mean size (0.09 eV without RPBE)", "signs": "agree"}, "rates": {"about": "By transition-state theory, at kT/h over the highest in free energy of the top and the two sides, with no tunnelling, diffusion or count of equivalent paths. Where two fragments meet, a constant is per site, and is to be multiplied by both coverages. The adsorbate's atoms vibrate harmonically on a rigid slab, with imaginary modes and those under 50 cm⁻¹ raised to that, which understates the entropy of what is loosely bound.", "°C": [200, 300, 400], "forward": {"rev-vdW-DF2_zero_point_change_to_the_top_eV": -0.05, "rev-vdW-DF2_prefactor_over_the_top_at_300_°C_per_s": "3.4e+12", "log10_rate_constant_per_s": {"rev-vdW-DF2": [2.2, 4.0, 5.3], "r²SCAN+rVV10": [2.3, 4.1, 5.4], "optB88-vdW": [1.3, 3.3, 4.7], "RPBE": [0.4, 2.5, 4.0], "range": [1.9, 1.6, 1.4], "range_without_RPBE": [1.0, 0.8, 0.7]}}, "backward": {"rev-vdW-DF2_zero_point_change_to_the_top_eV": -0.01, "rev-vdW-DF2_prefactor_over_the_top_at_300_°C_per_s": "9.8e+11", "log10_rate_constant_per_s": {"rev-vdW-DF2": [4.1, 5.5, 6.4], "r²SCAN+rVV10": [5.2, 6.4, 7.2], "optB88-vdW": [3.4, 4.9, 6.0], "RPBE": [1.4, 3.2, 4.6], "range": [3.8, 3.2, 2.6], "range_without_RPBE": [1.8, 1.5, 1.2]}}, "from_the_gas": {"about": "Of an ideal gas that is trapped at every collision, and then either leaves or takes this step, on 15 sites a nm².", "collisions_per_site_and_s_at_10_Pa": [6500.0, 5900.0, 5400.0], "log10_chance_per_collision": {"rev-vdW-DF2": [0.0, 0.0, 0.0], "r²SCAN+rVV10": [0.0, 0.0, 0.0], "optB88-vdW": [0.0, 0.0, 0.0], "RPBE": [-2.7, -3.1, -3.4], "range": [2.7, 3.1, 3.4], "range_without_RPBE": [0.0, 0.0, 0.0]}}}, "in_rev-vdW-DF2": {"apart": {"Al(CH3CH(CH2)CH3)Cl2*": "Al to 1 Al; Cl to 1 Al (×2)", "AlCl2*": "Al to 2 Al; Cl to 1 Al", "CH3CH(CH2)CH3*": "C to 1 Al"}, "along_the_path": {"before": {"eV_against_the_top_on_the_structures_mesh": -0.04, "parting_Al1–C2_Å": 2.12, "bonded": "Al to 4 Al; C to 1 Al; Cl to 1 Al"}, "top": {"eV_against_the_top_on_the_structures_mesh": 0.0, "parting_Al1–C2_Å": 2.5, "bonded": "Al to 4 Al; C to 1 Al; Cl to 1 Al"}, "after": {"eV_against_the_top_on_the_structures_mesh": -0.19, "parting_Al1–C2_Å": 3.58, "bonded": "Al to 3 Al; C to 1 Al; H to 1 Al; Cl to 1 Al"}}, "at_the_top": {"bonds_to_the_slab_Å": {"Al1–Al(s)": [2.67, 2.77, 2.78, 2.93], "C2–Al(s)": [2.14], "Cl16–Al(s)": [2.52]}, "own_bonds_Å": {"Al1–C2": 2.5, "C2–C5": 1.54, "C5–C7": 1.53, "C5–C11": 1.53, "Al1–Cl15": 2.15, "Al1–Cl16": 2.29}, "bader_charge_e": -1.23, "bader_charges_e": {"Al1": 1.28, "C2": -0.74, "C5": 0.08, "C7": 0.02, "C11": 0.01, "Cl15": -0.81, "Cl16": -0.87}, "work_function_eV": {"clean": 3.87, "with_it": 4.26}, "largest_move_of_a_slab_atom_Å": 0.41, "wavenumbers_cm-1": "48i 37 52 67 72 83 100 118 129 143 167 187 238 252 298 323 371 391 469 511 554 796 873 928 941 980 1047 1140 1152 1194 1240 1246 1344 1355 1366 1424 1427 1440 1446 2594 2860 2878 2912 2928 2978 2994 2998 3009"}}, "notes": ["No barrier was sought between the gas and its adsorbed state."], "run_times": ["a search for a fragment's poses with the learned potential PET-MAD (106 atoms): 1,016 s on 16 vCPUs (AMD EPYC).", "a search for a step's saddles with the learned potential PET-MAD (106 atoms): 1,969 s on 16 vCPUs (Intel Xeon).", "rev-vdW-DF2 search for a saddle and its ends in our DFT code, with the learned potential PET-MAD choosing the steps (106 atoms): 353 s on 16 vCPUs (AMD EPYC).", "rev-vdW-DF2 relaxation of a slab in our DFT code (90 atoms): 31 s on 16 vCPUs (AMD EPYC).", "rev-vdW-DF2 single point on a slab in our DFT code, with a search for lower electronic states, 3 runs (90 to 106 atoms): 22 to 587 s each on 16 vCPUs (AMD EPYC, Intel Xeon).", "r²SCAN+rVV10 single point on a slab in our DFT code, with a search for lower electronic states, 2 runs (90 to 106 atoms): 146 to 209 s each on 16 vCPUs (AMD EPYC, Intel Xeon).", "optB88-vdW single point on a slab in our DFT code, with a search for lower electronic states, 2 runs (90 to 106 atoms): 64 to 123 s each on 16 vCPUs (AMD EPYC, Intel Xeon).", "RPBE single point on a slab in our DFT code, with a search for lower electronic states, 2 runs (90 to 106 atoms): 126 to 205 s each on 16 vCPUs (Intel Xeon).", "searches for saddles and their ends with a learned potential, and not DFT (106 atoms): 31 s on one shared H100.", "rev-vdW-DF2 force constants of an adsorbate by finite differences in our DFT code, 3 runs (106 atoms): 648 to 1,940 s each on 16 vCPUs (AMD EPYC, Intel Xeon)."]}